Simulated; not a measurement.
{"formula": "Co2ZrSn", "space_group": "Fm-3m", "property": "vacancy", "of": {"defect": "Sn vacancy", "ends_as": "Co on Sn's site beside a vacancy of Co", "charge": 0}, "method": {"name": "r²SCAN supercell, relaxed in a fixed cell", "program": "dft", "known_error": "In 25 pure metals the vacancy's energy was 0.3 eV from the measured one on average and up to 1.1 eV off; no alloy or metallic compound was checked, and of magnetic compounds only two oxides, whose O vacancies were 0.3 and 0.9 eV too high."}, "notes": ["It is in a ferromagnetic supercell of 64 atoms that repeats every 10.8 Å.", "In the compound the chemical potential of Sn is at most its element's, and wherever it is lower, the vacancy costs less by as much.", "The values leave out spin–orbit coupling.", "The remaining notes are on the crystal's structure and ground state.", "r²SCAN can give a metal moments that are too large, or that the real one lacks, and can choose the wrong order."], "values": {"formation_energy_with_its_atom_put_in_its_element_eV": 2.18, "the_same_with_no_atom_moved_eV": 4.97, "element_as": "grey Sn (space group Fd-3m)", "change_of_net_moment_muB": 2.0}, "structure": {"cell": {"a": 6.261}, "sites": [["Co", "8c", 0.25, 0.25, 0.25], ["Zr", "4a", 0, 0, 0], ["Sn", "4b", 0.5, 0.5, 0.5]], "relaxed_in": "r²SCAN", "starting_structure": "a measured one from the Crystallography Open Database"}, "ground_state": {"method": "r²SCAN", "program": "dft", "energy_above_hull_meV_per_atom": 0, "magnetic_order": "ferromagnetic"}, "notes_on_the_results": {"notes": ["Relaxing moves the nearest atoms: 8 Co by 0.06 to 2.69 Å inwards; 6 Zr by 0.02 Å inwards on average. One Co atom moves into the empty site and leaves its own, so the defect is an antisite beside a vacancy of Co. The distances that shorten by 0.4 Å or more, to under 3.6 Å, are 3 Co–Co from 4.43 to 2.55 Å, 3 Co–Co from 3.13 to 2.57 Å, 3 Co–Zr from 5.19 to 3.13 Å and 1 Co–Co from 5.42 to 2.64 Å.", "A learned potential (PET-OMat) gave DFT its first guess. It also pushed the atoms around this vacancy to look for other minima, and the lowest that it reached in that way led DFT to the form that counts. Such a search can miss a still lower one. Also relaxed: the same site from the undistorted crystal, 2.59 eV higher (its largest move is Zr's 0.08 Å). That comparison is only on the relaxation's coarser k-points."]}, "run_times": {"this_property": ["The learned potential PET-OMat, relaxations of a supercell with a vacancy (63 atoms, 1 defect position): 39 s on 16 vCPUs (AMD EPYC).", "r²SCAN relaxation in a fixed cell, 3 runs (3×3×3 k-mesh, spin-polarised): from 37 s to 3.1 min (both of those: 63 atoms, 5 steps) on 16 vCPUs (AMD EPYC), summing to 5.2 min.", "r²SCAN single point, 2 runs (4 atoms, spin-polarised): 8 s (432 k-points) and 12 s (3,456 k-points) on 4 vCPUs (AMD EPYC).", "r²SCAN single point, 2 runs (63 atoms, spin-polarised): 46 s (3×3×3 k-mesh) and 5.3 min (6×6×6 k-mesh) on 16 vCPUs (AMD EPYC).", "Together these used 3.2 vCPU-hours.", "Its runs, timed or not, include those on the perfect crystal, but not any shared ones behind its element's energy."]}}